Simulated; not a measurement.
{"formula": "BaAgBi", "space_group": "P6_3/mmc", "property": "relaxed structure and formation energy", "method": {"name": "r²SCAN+rVV10", "program": "our DFT code"}, "notes": ["The hull is built from a list of measured and predicted phases of these elements, in the same method. Most of those were relaxed by a learned potential and then loosely by DFT, which in a few left the potential's cell as it was.", "In our tests the cohesive energies of 22 transition metals missed by 0.4 eV per atom on average, and a compound carries its elements' errors in proportion.", "Without spin–orbit coupling, which lowers free atoms of Tl, Pb, Bi and Po, the cohesive energy is too high.", "The formation energy is relative to bcc Ba, fcc Ag and rhombohedral Bi.", "Our list of phases has no other structure of this formula, so none was compared."], "caution": "Some of these results are doubtful; see the notes after them.", "structure": {"cell": {"a": 4.956, "c": 9.218}, "sites": [["Ba", "2a", 0, 0, 0], ["Ag", "2c", "1/3", "2/3", 0.25], ["Bi", "2d", "1/3", "2/3", 0.75]], "relaxed_in": "r²SCAN+rVV10", "before_relaxation": {"source": "a calculated one from the Open Quantum Materials Database", "space_group": "P6_3mc", "cell": {"a": 5.037, "c": 8.872}, "sites": [["Ba", "2a", 0, 0, 0], ["Ag", "2b", "1/3", "2/3", 0.2312], ["Bi", "2b", "1/3", "2/3", 0.7644]]}}, "values": {"formation_energy_eV_per_atom": -0.79, "energy_above_hull_meV_per_atom": 0, "cohesive_energy_eV_per_atom": 3.44, "band_gap_eV": 0.0, "states_at_fermi_level_per_eV_per_atom": 0.004, "unenhanced_sommerfeld_coefficient_mJ_per_K2_per_mol_of_atoms": 0.009, "density_g_per_cm3": 7.69, "volume_Å3_per_atom": 32.68, "magnetic_order": "none", "formation_energy_with_spin_orbit_eV_per_atom": -0.773, "band_gap_with_spin_orbit_eV": 0.0, "states_at_fermi_level_with_spin_orbit_per_eV_per_atom": 0.011, "dimensions_of_bonding": 3, "is_polar": false, "nearest_neighbours_Å": {"Ag–Bi": 2.86, "Ba–Ag": 3.67}, "neighbours": {"Ba": "6 Ag at 3.67 Å and 6 Bi at 3.67 Å", "Ag": "3 Bi at 2.86 Å and 6 Ba at 3.67 Å", "Bi": "3 Ag at 2.86 Å and 6 Ba at 3.67 Å"}, "lowest_mixture_of_other_formulas": [{"formula": "Ba11Bi10", "space_group": "Immm", "share_of_atoms": 0.538, "formation_energy_eV_per_atom": -1.142, "structure_is_by_analogy": true}, {"formula": "Ag", "share_of_atoms": 0.333}, {"formula": "Ba2Bi3", "space_group": "Immm", "share_of_atoms": 0.128, "formation_energy_eV_per_atom": -0.952, "structure_is_from": "the Materials Project"}], "energy_above_that_mixture_meV_per_atom": -53}, "measured": ["Measured at an unlisted temperature: a = 4.942 Å and c = 9.125 Å (Kang and Miller, Acta Crystallographica E, 2002; COD 2200912). The relaxed volume is 1.6% larger.", "The measured Debye temperature is 173 K, from the low-temperature heat capacity, on a single crystal (Świątek, thesis, 2025).", "Measured: volume 32.39 Å³/atom (diffraction).", "Measured: volume 32.17 Å³/atom (293 K, diffraction)."], "notes_on_the_results": {"notes": ["DFT reaches this structure both by itself and after a learned potential has taken the relaxation's first steps. No distortion of lower symmetry was looked for, except any that an order of spins or orbitals brings, so the crystal may be unstable against one.", "The values with spin–orbit coupling rest on a further run, with no atom moved. All the others leave it out. In our tests on six compounds, our DFT code and VASP differed by 0.01 eV per atom on average in the coupling's effect on the formation energy. The coupling's change in the states at the Fermi level is only rough, above all near a band's edge, since its tetrahedra aren't corrected for the bands' curvature. The states vary steeply with energy near the Fermi level, so their average can be far from the density at that level itself.", "The states at the Fermi level are averaged over about 0.1 eV. The mesh of k-points doesn't resolve so few, so they and the Sommerfeld coefficient are only rough.", "The crystal's relaxation began in space group P6_3mc with 6 atoms in the primitive cell, and ended within 0.03 Å of the higher symmetry of space group P6_3/mmc.", "The relaxed crystal is itself among the listed phases, one from the Materials Project, and the Materials Project or the COD lists a sample in its space group.", "No lower state came from starting with parallel spins.", "It has no gap, as the valence and conduction bands overlap, by at least 0.03 eV.", "With spin–orbit coupling it has no gap, as the valence and conduction bands overlap by at least 0.06 eV. Without it there is none, as they overlap by at least 0.03 eV. The two overlaps come from different k-points, so a change in them needn't all be the coupling's.", "Its bands, in r²SCAN+rVV10, touch or overlap only slightly, and that functional can close a real gap."], "on_the_method": {"known_error": "On compounds with a large volume per atom in our tests, it missed measured formation enthalpies by 0.06 eV per atom and volumes by 1.7% on average. Its competing phases and elements may have used any of our builds. Put on one zero, their energies agreed within 0.13 meV per atom in nine of ten, but about one magnetic run in fifty ended in another state."}}, "run_times": {"relaxation_and_ground_state": ["The learned potential PET-MAD, first guess at the structure, which DFT may not use (6 atoms): 9 s on 4 vCPUs (Intel Xeon).", "Our DFT code, r²SCAN+rVV10 single point, 5 runs (6 atoms): from 5 s (196 k-points, light settings) to 9 s (196 k-points, spin-polarised, light settings) on 4 vCPUs, summing to 39 s.", "Our DFT code, r²SCAN+rVV10 relaxation, 2 runs (6 atoms): 14 s (81 k-points, 4 steps) and 17 s (256 k-points, 6 steps) on 4 vCPUs.", "Our DFT code, r²SCAN+rVV10 relaxation (6 atoms, 600 k-points, 4 steps): 40 s on 16 vCPUs (Intel Xeon).", "Our DFT code, r²SCAN+rVV10 single point with band energies, 2 runs (6 atoms, 320 k-points): 8 s (bands at 108 k-points) and 9 s (bands at 308 k-points) on 16 vCPUs (AMD EPYC).", "Our DFT code, r²SCAN+rVV10 single point with band energies, 2 runs (6 atoms, 320 k-points): 9 s (bands at 6 k-points) and 10 s (bands at 9 k-points) on 4 vCPUs (Intel Xeon).", "Our DFT code, r²SCAN+rVV10 single point with density of states (6 atoms, 144 k-points, 1,152-point k-mesh for the density of states): 13 s on 4 vCPUs (AMD EPYC).", "Our DFT code, r²SCAN+rVV10+SOC single point with density of states (6 atoms, 144 k-points, 1,152-point k-mesh for the density of states): 20 s on 16 vCPUs (AMD EPYC).", "Our DFT code, r²SCAN+rVV10+SOC single point with band energies (6 atoms, 144 k-points, bands at 9 k-points): 14 s on 16 vCPUs (Intel Xeon).", "Together these used 32 vCPU-minutes."]}}